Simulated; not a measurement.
{"formula": "Ag2ZnSnTeS3", "space_group": "Cm", "property": "Seebeck coefficient against doping and temperature", "of": {"carriers": "holes"}, "method": {"name": "Boltzmann equation at a constant relaxation time, on HSE06's bands with spin–orbit coupling, as our own script fitted them to its levels and r²SCAN's", "program": "The DFT code and BoltzTraP2 26.3.1", "known_error": "In our tests on 16 doped crystals with gaps under 1 eV in r²SCAN, it missed 66 measured coefficients by 20 μV/K in the median, and nine in ten by under 70."}, "notes": ["BoltzTraP2 interpolated the bands from 538 k-points that symmetry leaves distinct, and misses further points near the edges by about 1 meV.", "Each mass is that of one parabolic band with as many holes and the same conductivity or Seebeck coefficient. Those are of the holes alone, and count the undoped crystal's own among them.", "While one sign of carrier conducts, the coefficient depends on how the relaxation time changes with energy, and not on its length. The second set of values has scattering in proportion to the density of states, which in doped crystals missed measurements by more, nearly always falling short, and sometimes had the wrong sign.", "The highest power factor is sought among the dopings of 10¹⁷ to 10²¹ per cm³ that give the coefficient the carriers' own sign, and leave the Fermi level within 0.5 eV of the gap.", "Doping only moves the Fermi level in the static crystal's bands, which is crude at 10²¹ per cm³. Phonon drag and polarons are left out, and whether the crystal can be so doped or so heated isn't calculated.", "The remaining notes are on the crystal's structure and ground state.", "r²SCAN+rVV10 puts Cu's and Ag's filled d levels too high, so such a compound's gap is typically 0.6 to 1.1 eV too narrow, and can close."], "caution": "Some of these results are doubtful; see the notes after them.", "values": {"net_doping_per_cm3": [1e+18, 1e+19, 1e+20, 1e+21], "seebeck_coefficient_microvolt_per_K": {"300 K": [606, 408, 220, 70], "600 K": [692, 494, 298, 113], "900 K": [465, 529, 335, 140]}, "seebeck_coefficient_with_scattering_by_density_of_states_microvolt_per_K": {"300 K": [532, 336, 157, 62], "600 K": [626, 448, 257, 102], "900 K": [-493, 362, 308, 131]}, "seebeck_coefficient_by_axis_microvolt_per_K": {"best conducting": {"300 K": [609, 412, 223, 72], "600 K": [696, 498, 302, 116], "900 K": [625, 535, 338, 143]}, "second": {"300 K": [583, 385, 196, 43], "600 K": [657, 460, 264, 77], "900 K": [100, 484, 298, 103]}, "third": {"300 K": [610, 413, 228, 91], "600 K": [696, 512, 316, 126], "900 K": [-494, 461, 367, 182]}}, "conductivity_over_relaxation_time_1e18_per_ohm_m_s": {"300 K": [0.038, 0.38, 3.6, 30], "600 K": [0.032, 0.32, 3.1, 28], "900 K": [0.037, 0.29, 2.8, 25]}, "conductivity_over_relaxation_time_by_axis_1e18_per_ohm_m_s": {"best conducting": {"300 K": [0.096, 0.96, 9.4, 80], "600 K": [0.085, 0.84, 8.3, 75], "900 K": [0.087, 0.77, 7.6, 70]}, "second": {"300 K": [0.015, 0.15, 1.4, 8.1], "600 K": [0.01, 0.1, 0.99, 6.7], "900 K": [0.015, 0.078, 0.75, 5.6]}, "third": {"300 K": [0.0011, 0.011, 0.11, 1.1], "600 K": [0.0011, 0.011, 0.11, 1.1], "900 K": [0.0091, 0.011, 0.11, 1.0]}}, "undoped_seebeck_coefficient_microvolt_per_K": {"600 K": -437, "900 K": -288}, "undoped_seebeck_coefficient_with_scattering_by_density_of_states_microvolt_per_K": {"600 K": -719, "900 K": -467}, "undoped_seebeck_coefficient_by_axis_microvolt_per_K": {"best conducting": {"600 K": -51, "900 K": 0}, "second": {"600 K": -770, "900 K": -533}, "third": {"600 K": -649, "900 K": -457}}, "undoped_conductivity_over_relaxation_time_1e18_per_ohm_m_s": {"600 K": 0.0012, "900 K": 0.037}, "undoped_conductivity_over_relaxation_time_by_axis_1e18_per_ohm_m_s": {"best conducting": {"600 K": 0.0015, "900 K": 0.047}, "second": {"600 K": 0.0011, "900 K": 0.035}, "third": {"600 K": 0.00096, "900 K": 0.029}}, "undoped_carriers_of_each_sign_per_cm3": {"600 K": 6800000000000000.0, "900 K": 2.4e+17}, "fermi_level_below_the_valence_band_top_eV": {"300 K": [-0.11, -0.05, 0.02, 0.13], "600 K": [-0.29, -0.17, -0.05, 0.12], "900 K": [-0.48, -0.31, -0.12, 0.1]}, "conductivity_mass_in_electron_masses": {"300 K": [0.75, 0.75, 0.77, 0.95], "600 K": [0.88, 0.88, 0.9, 1.0], "900 K": [0.99, 0.99, 1.0, 1.1]}, "seebeck_mass_in_electron_masses": {"300 K": [2.4, 2.4, 2.4, 2.4], "600 K": [2.3, 2.3, 2.3, 2.1], "900 K": [2.1, 2.1, 2.1, 1.9]}, "highest_power_factor_over_relaxation_time_1e10_W_per_m_K2_s": {"300 K": 21, "600 K": 41, "900 K": 53}, "doping_at_that_power_factor_per_cm3": {"300 K": 3e+20, "600 K": 5e+20, "900 K": 6e+20}, "seebeck_coefficient_at_that_power_factor_microvolt_per_K": {"300 K": 136, "600 K": 170, "900 K": 179}, "gap_of_these_bands_eV": 0.89}, "structure": {"cell": {"a": 8.11, "b": 7.781, "c": 7.404, "beta": 123.28}, "sites": [["Ag", "4b", 0, 0.2048, 0], ["Zn", "2a", 0.4929, 0, 0.458], ["Sn", "2a", 0.9841, 0, 0.4739], ["Te", "2a", 0.3864, 0, 0.7382], ["S", "2a", 0.8362, 0, 0.6823], ["S", "4b", 0.372, 0.2468, 0.2395]], "relaxed_in": "r²SCAN+rVV10", "starting_structure": "a calculated one from the Open Quantum Materials Database"}, "ground_state": {"method": "r²SCAN+rVV10", "program": "dft", "energy_above_hull_meV_per_atom": 80, "magnetic_order": "none"}, "notes_on_the_results": {"notes": ["The bands are r²SCAN's, corrected by a fit to HSE06's own levels at 40 k-points. Near the edges the fit misses a point that is left out of it by about 2 meV, on average.", "The bands have a gap of 0.89 eV, against a gap of 0.36 eV in r²SCAN with spin–orbit coupling. HSE06 was made self-consistent on a thin k-mesh, which can widen a narrow gap by about 0.05 eV.", "Within 0.3 eV of their top, the valence bands have maxima at Γ (one valley).", "The undoped crystal's own electrons and holes change the coefficient by 10 μV/K or more up to 10¹⁸ per cm³ at 900 K, and the second set's often at heavier doping and lower temperature too. Those values hang on the gap, and on giving electrons and holes the same relaxation time.", "The undoped values hang on the gap, and the coefficient above all on the assumption that electrons and holes have the same relaxation time. At 600 K they hold only for a perfect crystal, since a real one's defects can outnumber so few carriers. At 600 K the coefficient can be tens of μV/K off, since the sums count no state over 18 kT from the Fermi level. At 300 K the gap is too wide for the sums to give them.", "The values without an axis are for grains of all orientations side by side. In so low a symmetry the axes are the conductivity's principal ones, which are found anew at each doping and temperature. It can conduct under 5% as well along the third as it does at best, so the coefficient there is of little use, and a few carriers of the other sign can set it."]}, "run_times": {"this_property": ["r²SCAN single point, 2 runs (8 atoms): 9 s (45 k-points) and 18 s (180 k-points) on 4 vCPUs (AMD EPYC).", "r²SCAN single point with band energies (8 atoms, 128 k-points, bands at 172 k-points): 12 s on 16 vCPUs (AMD EPYC).", "r²SCAN single point with band energies (8 atoms, 128 k-points, bands at 15 k-points): 18 s on 4 vCPUs (AMD EPYC).", "r²SCAN+SOC single point with band energies, 9 runs (8 atoms, 100 k-points): from 14 s (bands at 21 k-points) to 39 s (bands at 129 k-points) on 16 vCPUs (AMD EPYC), summing to 4.0 min.", "Gaussian-process model of a hybrid's correction to the bands, 3 runs: 2 s each on 4 vCPUs (AMD EPYC), summing to 6 s.", "HSE06+SOC single point with band energies, 2 runs (8 atoms, 3×3×3 k-mesh, light settings): 89 s (bands at 12 k-points) and 2.0 min (bands at 18 k-points) on 16 vCPUs (AMD EPYC).", "BoltzTraP2, band interpolation and Boltzmann transport (8 atoms, 8 bands, 538 irreducible k-points): 25 s on 4 vCPUs (AMD EPYC).", "BoltzTraP2, band interpolation and search for valleys (8 atoms, 8 bands, 538 irreducible k-points): 20 s on 4 vCPUs (AMD EPYC).", "Together these used 2.2 vCPU-hours."]}}